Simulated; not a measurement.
{"formula": "C22H16N2O2", "space_group": "P-1", "property": "refractive index and optical absorption", "method": {"name": "r²SCAN+rVV10 by independent particles, moved to HSE06's gap, without excitons, local fields, phonons or spin–orbit coupling", "program": "dft", "known_error": "In our tests on three crystals of molecules or rare-gas atoms the refractive index was 6 to 9% too high, partly because their relaxed cells are denser than the measured ones."}, "notes": ["Local fields, which are strong in a molecule or a molecular ion, would lower the index most along its bonds, and can halve the birefringence, though they hardly changed a carbonate's.", "The onsets rest on HSE06's gap, which is too narrow in such crystals, and leave out excitons, which lower a real edge and so take back much of that error, or reverse it. In our two tests, that gap lay 0.3 and 0.4 eV above the measured edge of absorption.", "Coordinates of k are in the reciprocal axes of the conventional cell."], "caution": "The crystal's structure or ground state is in some doubt; see the notes after the results.", "structure": {"cell": {"a": 3.825, "b": 6.232, "c": 15.616, "alpha": 94.73, "beta": 91.43, "gamma": 98.74}, "sites": [["C", "2i", 0.0331, 0.413, 0.2883], ["C", "2i", 0.0991, 0.3614, 0.8556], ["C", "2i", 0.1113, 0.7415, 0.2132], ["C", "2i", 0.1814, 0.2431, 0.9316], ["C", "2i", 0.1786, 0.6945, 0.7821], ["C", "2i", 0.1843, 0.6333, 0.2854], ["C", "2i", 0.2409, 0.5835, 0.852], ["C", "2i", 0.2943, 0.3995, 0.4279], ["C", "2i", 0.341, 0.2826, 0.4983], ["C", "2i", 0.4125, 0.7457, 0.3559], ["C", "2i", 0.458, 0.6204, 0.4295], ["H", "2i", 0.044, 0.8499, 0.6399], ["H", "2i", 0.0462, 0.0748, 0.9249], ["H", "2i", 0.1022, 0.3221, 0.9918], ["H", "2i", 0.225, 0.912, 0.2135], ["H", "2i", 0.225, 0.1128, 0.4974], ["H", "2i", 0.2931, 0.8636, 0.7787], ["H", "2i", 0.4098, 0.6675, 0.9051], ["H", "2i", 0.4658, 0.2398, 0.9385], ["O", "2i", 0.44, 0.0623, 0.6457], ["N", "2i", 0.0921, 0.3038, 0.3577]], "relaxed_in": "r²SCAN+rVV10", "starting_structure": "a measured one from the Crystallography Open Database"}, "values": {"refractive_index_at_long_wavelengths": 2.03, "electronic_permittivity": 4.26, "refractive_index_at_589_nm": 2.52, "refractive_index_at_589_nm_by_polarisation": {"at 28° from a": 1.62, "at 33° from c": 2.61, "at 22° from b": 3.32}, "birefringence_at_long_wavelengths": 0.814, "birefringence_at_589_nm": 1.702, "abbe_number": null, "onset_of_direct_absorption_at_1_per_μm_eV": 1.99, "onset_above_band_gap_eV": 0.19, "onset_of_direct_absorption_at_10_per_μm_eV": 2.16, "direct_absorption_at_589_nm_per_μm": 5.6, "efficiency_of_an_ideal_solar_cell_0.5_μm_thick_by_direct_absorption_percent": 14.1}, "ground_state": {"method": "r²SCAN+rVV10", "program": "dft", "energy_above_hull_meV_per_atom": 142, "magnetic_order": "none"}, "notes_on_the_results": {"notes": ["Every transition is moved up by 0.54 eV, which makes the least direct gap 1.99 eV, as in HSE06. The band gap in HSE06 is 1.81 eV, and without phonons nothing is absorbed between the two.", "The transition across r²SCAN+rVV10's least direct gap, at the zone-boundary point k = (0, 0.5, 0), is weak: its Kane energy 2|p|²/m is 0.29 eV, as a mean over polarisations. The first transition at that point whose mean Kane energy is 1 eV or more lies 1.76 eV higher.", "Some polarisation reaches 1 per μm at 1.99 eV, and each has done so by 2.35 eV. But they don't all reach it at once until 3.39 eV.", "Up to 9 eV, the mean ε₂, smoothed by 0.1 eV, has 6 peaks, of which the lowest in energy and the most prominent are 3.0 at 2.2 eV, 14 at 3.9 eV, 2.6 at 5.6 eV and 2.2 at 6.5 eV.", "Light of 589 nm lies above the direct gap, so the index there is the real part of a complex one, which we haven't tested and which can change fast with the wavelength. The mean index doesn't rise from 656 nm to 486, where it is 2.31 and 1.75, so it has no Abbe number.", "The mean indices, the absorption, its onsets and the efficiency are from n and k averaged over the three principal polarisations, whose permittivities are the eigenvalues of the complex tensor. The electronic permittivity is the mean of those eigenvalues in the static limit, and so needn't be the mean index squared. At 589 nm the three polarisations have indices of 1.63, 2.64 and 3.30, and coefficients 4πk/λ of 0.58, 0.61 and 16 per μm. The principal polarisations aren't all linear here, so their indices differ from those of linear ones, which give the birefringence. The onsets that are given for single polarisations are for linear ones, which needn't be these. Where the polarisations differ much, a real film or powder can be far from their mean, depending on its grains' size and orientation.", "Sunlight (AM1.5G) offers 19.5 mA/cm² above the band gap of 1.81 eV, of which a film 500 nm thick on a mirror, with no reflection at its front, absorbs 10.3 by direct transitions. With only the radiative loss of a perfect absorber with that gap, a film's efficiency would be 14.1%.", "At photon energies where a polarisation has a negative ε₁ and an ε₂ under 0.05, it reflects light and hardly absorbs it, so its k counts as zero in the absorption, the onsets and the efficiency.", "The remaining notes are on the crystal's structure and ground state.", "In our tests on crystals of molecules, so narrow a gap in r²SCAN+rVV10 was typically 25 to 40% narrower than HSE06's, which may itself be too narrow."]}, "run_times": {"this_property": ["HSE06 single point with band energies (42 atoms, 56 k-points, bands at 6 k-points): 38 s on 32 vCPUs (Intel Xeon).", "r²SCAN+rVV10 single point with independent-particle optics (42 atoms, 48 k-points, 24-point k-mesh for the optics, 158 bands, k·p interpolation between the k-points): 17 s on 16 vCPUs (AMD EPYC).", "r²SCAN+rVV10 single point with independent-particle optics (42 atoms, 48 k-points, 1 k-point for the optics, 50 empty bands): 18 s on 16 vCPUs (AMD EPYC).", "Together these used 30 vCPU-minutes."]}}